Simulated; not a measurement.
{"formula": "Y2Pd4Al5", "space_group": "Fmmm", "property": "relaxed structure and formation energy", "method": {"name": "r²SCAN", "program": "dft", "known_error": "On alloys and other crystals with few anions or none in our tests, it missed measured formation enthalpies by 0.05 eV per atom and volumes by 1.5% on average. Its competing phases and elements may have used any of our builds. Put on one zero, their energies agreed within 0.13 meV per atom in nine of ten, but about one magnetic run in fifty ended in another state."}, "notes": ["A learned potential took the relaxation's first steps, and DFT finished it. No distortion of lower symmetry was looked for, except any that an order of spins or orbitals brings, so the crystal may be unstable against one.", "The hull is built from a list of measured and predicted phases of these elements, in the same method. Most of those were relaxed by a learned potential and then loosely by DFT, which in a few left the potential's cell as it was.", "In our tests the cohesive energies of 22 transition metals missed by 0.4 eV per atom on average, and a compound carries its elements' errors in proportion.", "The states at the Fermi level are averaged over about 0.1 eV.", "A label such as Al1 counts that element's sites, in the structure's order.", "The formation energy is relative to hcp Y (ferromagnetic in r²SCAN, unlike the real metal; the moments lower that metal by about 40 meV per Y atom), fcc Pd (ferromagnetic in r²SCAN, unlike the real metal; the moments lower that metal by about 10 meV per Pd atom) and fcc Al.", "Our list of phases has no other structure of this formula, so none was compared."], "structure": {"cell": {"a": 5.384, "b": 9.204, "c": 16.192}, "sites": [["Y", "8i", 0, 0, 0.3743], ["Pd", "16m", 0, 0.1614, 0.1299], ["Al", "4a", 0, 0, 0], ["Al", "8e", 0.25, 0.25, 0], ["Al", "8f", 0.25, 0.25, 0.25]], "relaxed_in": "r²SCAN", "before_relaxation": {"source": "a calculated one from the Alexandria database", "space_group": "Fmmm", "cell": {"a": 5.42, "b": 9.269, "c": 16.275}, "sites": [["Y", "8i", 0, 0, 0.3747], ["Pd", "16m", 0, 0.1616, 0.1297], ["Al", "4a", 0, 0, 0], ["Al", "8e", 0.25, 0.25, 0], ["Al", "8f", 0.25, 0.25, 0.25]]}}, "values": {"formation_energy_eV_per_atom": -0.867, "energy_above_hull_meV_per_atom": 48, "cohesive_energy_eV_per_atom": 4.74, "band_gap_eV": 0.0, "states_at_fermi_level_per_eV_per_atom": 0.29, "unenhanced_sommerfeld_coefficient_mJ_per_K2_per_mol_of_atoms": 0.7, "density_g_per_cm3": 6.11, "volume_Å3_per_atom": 18.24, "magnetic_order": "none", "dimensions_of_bonding": 3, "is_polar": false, "nearest_neighbours_Å": {"Pd–Al": 2.5, "Y–Pd": 3.08}, "neighbours": {"Y": "6 Pd (4 at 3.08 and 2 at 3.12 Å) and 10 Al (4 at 3.34, 4 at 3.35 and 2 at 3.37 Å)", "Pd": "5 Al (2 at 2.50, 1 at 2.57 and 2 at 2.63 Å), 1 Pd at 2.97 Å and 3 Y (2 at 3.08 and 1 at 3.12 Å)", "Al1": "4 Pd at 2.57 Å, 4 Al at 2.67 Å and 4 Y at 3.37 Å [icosahedron]", "Al2": "4 Pd at 2.63 Å, 4 Al (2 at 2.67 and 2 at 2.69 Å) and 4 Y at 3.35 Å [icosahedron]", "Al3": "4 Pd at 2.50 Å, 2 Al at 2.69 Å and 4 Y at 3.34 Å"}, "lowest_mixture_of_other_formulas": [{"formula": "YPd2Al3", "space_group": "P6/mmm", "share_of_atoms": 0.727, "formation_energy_eV_per_atom": -0.902, "structure_is_by_analogy": true}, {"formula": "YPd3Al2", "space_group": "P6_3/mmc", "share_of_atoms": 0.182, "formation_energy_eV_per_atom": -0.964, "structure_is_from": "OQMD"}, {"formula": "YPdAl", "space_group": "Pnma", "share_of_atoms": 0.091, "formation_energy_eV_per_atom": -0.916, "structure_is_from": "the Materials Project"}], "energy_above_that_mixture_meV_per_atom": 48}, "notes_on_the_results": {"notes": ["The relaxed crystal is itself among the listed phases, one from Alexandria.", "No lower state came from starting with parallel or opposed spins."]}, "run_times": {"relaxation_and_ground_state": ["The learned potential PET-MAD, first guess at the structure, which DFT may not use (11 atoms): 23 s on 4 vCPUs (AMD EPYC).", "r²SCAN single point, 10 runs: from 5 s (11 atoms, 192 k-points, light settings) to 34 s (11 atoms, 189 k-points, spin-polarised, light settings) on 4 vCPUs, summing to 2.3 min.", "r²SCAN single point, 3 runs (22 atoms, 96 k-points, spin-polarised, light settings): 9 to 23 s each on 16 vCPUs (AMD EPYC), summing to 47 s.", "r²SCAN relaxation (11 atoms, 192 k-points, 6 steps): 19 s on 4 vCPUs (Intel Xeon 6975P-C).", "r²SCAN relaxation (11 atoms, 448 k-points, 4 steps): 11 s on 16 vCPUs (AMD EPYC).", "r²SCAN single point with band energies (11 atoms, 240 k-points, bands at 200 k-points): 12 s on 16 vCPUs (AMD EPYC).", "Together these used 31 vCPU-minutes."]}}